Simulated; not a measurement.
{"formula": "Sr2ScF7", "space_group": "P2_1/c", "property": "refractive index and optical absorption", "method": {"name": "r²SCAN by independent particles, moved to HSE06's gap, without excitons, local fields, phonons or spin–orbit coupling", "program": "dft", "known_error": "In our tests on 54 crystals with direct gaps over 1.2 eV, it missed the refractive index measured below the gap by 3% on average, while Abbe numbers were about a quarter too high, and absorption near the edge was often only half the measured."}, "notes": ["The onsets rest on HSE06's gap, which is too narrow in such halides, and leave out excitons, which lower a real edge and so take back part of that error. In our tests on five, that gap lay from 1.5 eV under the measured edge of absorption to 0.3 above it.", "Coordinates of k are in the reciprocal axes of the conventional cell.", "The remaining notes are on the crystal's structure and ground state.", "The gap of a halide in r²SCAN is typically 25 to 35% too narrow, by our tests."], "values": {"refractive_index_at_long_wavelengths": 1.51, "electronic_permittivity": 2.27, "refractive_index_at_589_nm": 1.51, "birefringence_at_long_wavelengths": 0.006, "birefringence_at_589_nm": 0.007, "abbe_number": 98, "onset_of_direct_absorption_at_1_per_μm_eV": 9.04, "onset_above_band_gap_eV": 0.03, "onset_of_direct_absorption_at_10_per_μm_eV": 9.07, "direct_absorption_at_589_nm_per_μm": 0, "efficiency_of_an_ideal_solar_cell_0.5_μm_thick_by_direct_absorption_percent": 0.0}, "structure": {"cell": {"a": 5.426, "b": 12.186, "c": 8.233, "beta": 90.52}, "sites": [["Sr", "4e", 0.2369, 0.0618, 0.3238], ["Sr", "4e", 0.2366, 0.7204, 0.4469], ["Sc", "4e", 0.2791, 0.1257, 0.7854], ["F", "4e", 0.0156, 0.2457, 0.3048], ["F", "4e", 0.0166, 0.1048, 0.5918], ["F", "4e", 0.2029, 0.5381, 0.2893], ["F", "4e", 0.2067, 0.138, 0.0275], ["F", "4e", 0.3808, 0.574, 0.6279], ["F", "4e", 0.4905, 0.2309, 0.2963], ["F", "4e", 0.4908, 0.1051, 0.5762]], "relaxed_in": "r²SCAN", "starting_structure": "a calculated one from the Materials Project"}, "ground_state": {"method": "r²SCAN", "program": "dft", "energy_above_hull_meV_per_atom": 0, "magnetic_order": "none"}, "notes_on_the_results": {"notes": ["Every transition is moved up by 1.84 eV, which makes the least direct gap 9.04 eV, as in HSE06. The band gap in HSE06 is 9.01 eV, and without phonons nothing is absorbed between the two.", "The transition across r²SCAN's least direct gap, at the zone-boundary point k = (0.5, 0, 0), is weak: its Kane energy 2|p|²/m is 0.09 eV, as a mean over polarisations. Several states lie at each end, and the Kane energy is summed over those at one end. The first transition at that point whose mean Kane energy is 1 eV or more lies 1.32 eV higher. But absorption is strong just above that gap, so the transition across the least direct gap doesn't describe the edge.", "The polarisations' onsets lie close together: their spread, from where one reaches 1 per μm to where all do, is 0.01 eV.", "Up to 16 eV, the mean ε₂, smoothed, has peaks of 2.8 at 11.6 eV and 2.4 at 14.2 eV."]}, "run_times": {"this_property": ["HSE06 single point with band energies (40 atoms, 12 k-points, bands at 6 k-points): 56 s on 16 vCPUs (AMD EPYC).", "r²SCAN single point with independent-particle optics, 2 runs (40 atoms, 36 k-points): 27 s (1 k-point for the optics, 148 empty bands) and 9.7 min (194 empty bands) on 16 vCPUs (AMD EPYC).", "Together these used 3.0 vCPU-hours."]}}